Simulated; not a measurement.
{"formula": "BiIn3Te6", "space_group": "P2_1/m", "property": "point defect", "of": {"defect": "Sn on Bi's site"}, "method": {"name": "r²SCAN+rVV10 supercell at one k-point, searched from several starting structures in PBEsol, corrected for its size, and set against HSE06's band edges", "program": "VASP 6.6.1, with our DFT code for the band edges and the permittivity, and pydefect 0.10.1 for the correction", "known_error": "Twenty donors' levels were 0.15 eV from measured ones on average, but the seven deeper than 0.1 eV were 0.4 off and the worst 1.4; formation energies were 0.5 eV off for Schottky and Frenkel pairs, nearly all in halides, and a like calculation of neutral oxygen vacancies was 0.8 eV off; those tests had no host whose gap r²SCAN closes."}, "notes": ["Charges from +1 to −1 were calculated, in a supercell of 60 atoms whose images lie 12.5 Å apart. There, at one mean-value k-point, away from Γ, VASP relaxed eight defect structures with PBEsol, and then, with r²SCAN+rVV10, the best at each charge that the defect held. A relaxation stops, often at its first step in the second functional, once it is predicted to gain under 4 meV more in the first or 8 meV in the second, and that gain is counted. One that runs out of steps may have up to 50 meV left. The size correction (after Kumagai and Oba) uses a static permittivity of 19 to 107 by axis, from our DFT code's perturbation theory with r²SCAN. That functional gives this crystal a direct gap of only 0.51 eV, so the permittivity is a rough one, from a coarse k-mesh that avoids the points of high symmetry.", "Only the nearest neighbours are listed, so longer bonds may be left out.", "The remaining notes are on the crystal's structure and ground state.", "Without spin–orbit coupling, the gap in r²SCAN+rVV10 of a compound of Pb, Bi or Po can be far wider than the real one, as it is in PbTe and Bi₂Te₃."], "caution": "Some of these results are doubtful; see the notes after them.", "values": {"host_band_gap_eV": 0.24, "stable_charges": [0, -1], "further_charges_may_be_stable": true, "transition_levels": [{"charges": "0/-1", "above_valence_band_eV": null, "below_conduction_band_eV": null}], "formation_energy_with_fermi_level_at_valence_band_top_eV": {"0": null, "-1": -0.01}, "formation_energy_with_fermi_level_in_mid_gap_eV": -0.13, "growth_for_these_energies": {"favours_the_defect": "most", "chemical_potentials_from_elements_at_0_K_eV": {"Sn": -0.62, "Bi": -0.65}, "in_equilibrium_with": ["the phases into which the crystal would decompose, in its place", "solid Bi₂Te₃ from the Materials Project", "solid In₂Te₃ from our own calculations", "solid In₂Te₅ from the Materials Project", "solid Bi₆SnTe₁₀ (structure by analogy)"]}}, "structure": {"cell": {"a": 12.458, "b": 4.265, "c": 13.889, "beta": 116.92}, "sites": [["Bi", "2e", 0.2268, 0.25, 0.2398], ["In", "2e", 0.2086, 0.25, 0.9373], ["In", "2e", 0.4576, 0.25, 0.6641], ["In", "2e", 0.8454, 0.25, 0.3108], ["Te", "2e", 0.0066, 0.25, 0.7225], ["Te", "2e", 0.2067, 0.25, 0.5665], ["Te", "2e", 0.4352, 0.25, 0.1875], ["Te", "2e", 0.6366, 0.25, 0.5903], ["Te", "2e", 0.6503, 0.25, 0.1016], ["Te", "2e", 0.8723, 0.25, 0.961]], "relaxed_in": "r²SCAN+rVV10", "starting_structure": "a calculated one from the Alexandria database"}, "ground_state": {"method": "r²SCAN+rVV10", "program": "our DFT code", "energy_above_hull_meV_per_atom": 69, "magnetic_order": "none"}, "notes_on_the_results": {"notes": ["Aligned by the mean electrostatic potential, HSE06's valence-band top lies 0.12 eV below r²SCAN+rVV10's, and its conduction-band bottom 0.07 eV above r²SCAN+rVV10's, whose gap is 0.05 eV with the supercell's settings. Spin–orbit coupling is left out, and may narrow that gap by up to about 1 eV. Unless it is said below, a deep level stays put while those edges move, so its depth changes by that edge's shift.", "The level (0/−1) isn't settled: at a charge of 0, not every starting structure settled in the search for a distortion that traps its hole. It isn't known whether the defect can turn positive.", "At a charge of −1, it has 5 Te at 2.98 to 3.30 Å, where Bi had 5 Te at 3.00 to 3.28 Å.", "These energies put the crystal 69 meV per atom above its competing phases of other formulas, so it is taken as level with them, which narrows the chemical potentials' range or fixes them.", "These further numbers aren't settled. With a calculated band mass of 0.4 free-electron masses, a hydrogen-like model would bind the hole at a charge of 0 by under 0.01 eV.", "These numbers aren't settled, and are only for information. With the Fermi level at the valence-band top, the formation energy came out at −0.01 eV or less at a charge of 0. A bound isn't a run's energy, but that of the next charge with a weakly bound carrier added.", "With the Fermi level at the valence-band top, the formation energy is 0.04 eV at a charge of +1. By these runs that charge is never stable, and in a larger cell the defect may not keep it.", "No growth is in equilibrium with so unstable a crystal. Its own atoms' chemical potentials are on average 0.07 eV higher than those that are used, and one element's may be many times that, which would shift the formation energies, but not the levels. When neutral it costs about nothing, so it mixes freely with the host.", "The remaining notes are on the crystal's structure and ground state.", "Spin–orbit coupling takes the ground state's density of states at the Fermi level from 0.00 to 0.02 per eV per atom."]}, "run_times": {"this_property": ["Our DFT code, r²SCAN single point (20 atoms, 18 k-points): 22 s on 4 vCPUs (AMD EPYC).", "Our DFT code, r²SCAN single point (20 atoms, 70 k-points): 16 s on 16 vCPUs (AMD EPYC).", "Our DFT code, r²SCAN single point with band energies, 4 runs (20 atoms, 40 k-points): from 16 s (bands at 15 k-points) to 37 s (bands at 83 k-points) on 16 vCPUs (AMD EPYC), summing to 91 s.", "Our DFT code, HSE06 single point with band energies, 5 runs (20 atoms, 18 k-points): from 5.8 min (bands at 10 k-points) to 11 min (bands at 6 k-points) on 32 vCPUs, summing to 41 min.", "Our DFT code, r²SCAN single point with band energies (20 atoms, 48 k-points, bands at 4 k-points): 16 s on 16 vCPUs (AMD EPYC).", "Our DFT code, r²SCAN DFPT permittivity and Born charges with their ground state (20 atoms, 15 k-points): 6.9 min on 16 vCPUs (AMD EPYC).", "Our DFT code, r²SCAN DFPT Γ-point phonons with their ground state (20 atoms, 15 k-points): 40 min on 16 vCPUs (AMD EPYC).", "pydefect, finite-size charge corrections, 8 runs: 3 s each on 4 vCPUs (AMD EPYC), summing to 24 s.", "Its runs, timed or not, include those on the perfect crystal, and any on an element, but not those behind its hull of competing phases."]}}